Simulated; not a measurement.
{"formula": "CoIn2SnO6", "space_group": "R3", "property": "lattice thermal conductivity", "of": {"temperature_K": 600}, "method": {"name": "the phonons' Boltzmann equation with three-phonon, four-phonon and isotope scattering but none by spins, and wave-like tunnelling between branches, on forces from r²SCAN+U", "program": "The DFT code, phono3py 4.13 and FourPhonon 1.3, with our own scripts for the force constants", "known_error": "In our test of r²SCAN near 300 K on 44 crystals that are bonded in three dimensions, it lay typically 13% above single crystals' measured values and 50% above polycrystals', and one in ten was off by a factor of 2. None of those was a metal or a magnet, or held hydrogen."}, "notes": ["The crystal is taken as perfectly ordered, and any mixing of its elements on one kind of site, as in a solid solution, would usually lower the conductivity, and greatly if their masses differ widely.", "The conductivity is a mean over directions, for the perfect lattice as it is at 0 K, whether or not that survives to this temperature.", "The force constants were fitted to the forces in 70 randomly displaced supercells, with Born charges found by perturbation theory with PBEsol+U, on the crystal as relaxed in that, with a U of 3.32 eV on Co.", "The strongest bonds set the cubic forces' share, which says little of a loosely held atom.", "The carriers' medians are weighted by the heat that each mode carries, and that of the free path needn't be the product of the other two. These medians follow whichever modes still carry the heat, so more scattering can raise them.", "Branches are counted from the lowest at each wavevector.", "The phonons' mesh has 1,089 wavevectors, and a listed mode's share of the heat is that of all its equivalent wavevectors together. The modes nearest Γ also stand for the longer waves that the mesh misses, so their shares, and those of the lowest frequencies, depend on the mesh.", "Tunnelling between branches is in the conductivity, and is left out of the shares of the heat and of the medians.", "An element's sites are numbered in the order in which the structure lists them.", "The heat capacity and the diffusivity too are the vibrations' alone.", "Wavevectors q are in the reciprocal axes of the conventional cell.", "The values leave out spin–orbit coupling.", "The remaining notes are on the crystal's structure and ground state.", "In our tests on oxides, the gap in r²SCAN with a U missed measured ones by 0.5 eV on average, and was about as often too wide as too narrow.", "r²SCAN+U can choose the wrong magnetic order, or give one to a crystal that really has none."], "structure": {"cell": {"a": 5.403, "c": 14.301}, "sites": [["Co", "3a", 0, 0, 0], ["In", "3a", 0, 0, 0.2167], ["In", "3a", 0, 0, 0.718], ["Sn", "3a", 0, 0, 0.5067], ["O", "9b", 0.012, 0.7123, 0.6056], ["O", "9b", 0.0205, 0.3131, 0.1075]], "relaxed_in": "r²SCAN+U (U = 2.3 eV on Co)", "starting_structure": "a calculated one from the Alexandria database"}, "values": {"conductivity_W_per_m_K": 4.6, "conductivity_by_axis_W_per_m_K": {"a": 4.6, "b": 4.6, "c": 4.6}, "isotopically_pure_conductivity_W_per_m_K": 4.6, "conductivity_in_100_nm_grains_W_per_m_K": 3.2, "conductivity_by_axis_within_one_100_nm_grain_W_per_m_K": {"a": 3.3, "b": 3.3, "c": 3.1}, "frequency_below_which_heat_is_carried_in_100_nm_grains_cm-1": {"50%": 75, "90%": 191}, "percent_of_heat_by_the_lowest_three_branches_in_100_nm_grains": 77, "lattice_thermal_diffusivity_mm2_per_s": 1.4, "isochoric_heat_capacity_MJ_per_m3_K": 3.22, "heat_carriers": {"median_free_path_nm": 34, "median_speed_km_per_s": 3.0, "median_lifetime_ps": 8.7, "percent_of_heat_capacity_that_carries_half_the_heat": 0.52}, "frequency_below_which_heat_is_carried_cm-1": {"50%": 60, "90%": 161}, "percent_of_heat_by_frequency_cm-1": {"0 to 25": 9, "25 to 50": 32, "50 to 75": 23, "75 to 100": 17, "100 to 125": 4, "125 to 150": 4, "150 to 175": 3, "175 to 200": 3, "200 to 225": 1, "over 225": 4}, "percent_of_heat_by_branch": {"1": 20, "2": 38, "3": 27, "4": 2, "5": 2, "6": 2, "7 to 30": 10}, "modes_that_carry_the_most_heat": [{"branch": 3, "at": "q = (1/11, 0, 0)", "equivalent_wavevectors": 6, "frequency_cm-1": 42, "speed_km_per_s": 6.4, "lifetime_ps": 25, "percent_of_heat": 7.4}, {"branch": 2, "at": "q = (1/11, 0, 0)", "equivalent_wavevectors": 6, "frequency_cm-1": 21, "speed_km_per_s": 3.2, "lifetime_ps": 70, "percent_of_heat": 5.2}, {"branch": 2, "at": "q = (1/11, 0, 1/3)", "equivalent_wavevectors": 6, "frequency_cm-1": 32, "speed_km_per_s": 3.2, "lifetime_ps": 61, "percent_of_heat": 4.7}, {"branch": 3, "at": "q = (0, 0, 1/3)", "equivalent_wavevectors": 2, "frequency_cm-1": 44, "speed_km_per_s": 5.5, "lifetime_ps": 38, "percent_of_heat": 4.1}, {"branch": 1, "at": "q = (0, 1/11, 1/3)", "equivalent_wavevectors": 6, "frequency_cm-1": 32, "speed_km_per_s": 3.1, "lifetime_ps": 34, "percent_of_heat": 2.5}, {"branch": 3, "at": "q = (1/11, 0, 1/3)", "equivalent_wavevectors": 6, "frequency_cm-1": 60, "speed_km_per_s": 5.8, "lifetime_ps": 9.8, "percent_of_heat": 2.5}, {"branch": 2, "at": "q = (0, 1/11, 1/3)", "equivalent_wavevectors": 6, "frequency_cm-1": 33, "speed_km_per_s": 3.2, "lifetime_ps": 29, "percent_of_heat": 2.3}, {"branch": 3, "at": "q = (1/11, 1/11, 0)", "equivalent_wavevectors": 6, "frequency_cm-1": 72, "speed_km_per_s": 6.1, "lifetime_ps": 9.0, "percent_of_heat": 2.0}], "heat_capacity_weighted_anharmonic_linewidth_percent_of_frequency": 3.9, "cubic_forces_at_classical_thermal_displacements_percent_of_harmonic": 21, "four_phonon_percent_of_heat_carrying_phonons_scattering": 8, "tunnelling_percent_of_conductivity": 10}, "ground_state": {"method": "r²SCAN+U", "program": "dft", "energy_above_hull_meV_per_atom": 26, "magnetic_order": "antiferromagnetic"}, "notes_on_the_results": {"notes": ["The forces are those of the antiferromagnetic state that was calculated, at 0 K. Its spins or orbitals then have less symmetry than the crystal, so the fit averages the force constants over their domains, and misses the harmonic forces by 0.5%. Heat that the spins carry is left out, and so is their scattering of phonons. That scattering would lower the lattice's part, above all where the spins are disordered. In our test at 300 K, MnF₂, MnO and MnTe, and NiO and Fe₂O₃ with a U, came out at 0.7 to 1.4 times their measured conductivities, but Cr₂O₃ at 3.4 times.", "The conductivity would be 8% higher without four-phonon scattering, and unchanged in the relaxation-time approximation.", "Our own correction for the longest sound waves, which phono3py's mesh samples poorly, gives 13% of the conductivity.", "The grains' walls are taken to scatter every phonon. The conductivity in grains includes 0.48 W/(m K) of tunnelling, which was calculated again with the walls' scattering added to the modes' widths. The values by axis within one grain include tunnelling.", "Tunnelling isn't calculated again for the mean values without four-phonon scattering and with one isotope of each element, but is held at 0.47 W/(m K).", "By the fitted force constants, the lowest optical mode at Γ is 129 cm⁻¹, moving the atoms mostly along c, with 60% of its kinetic energy on In (42% on In1 and 18% on In2), 19% on Sn and 18% on Co; and the lowest mode of the waves that double the cell, at q = (0, 1/2, 1), is 90 cm⁻¹, with 58% of its kinetic energy on In (32% on In1 and 26% on In2), 22% on Sn and 13% on O. A mode can be low because its atoms are heavy, so these shares needn't show which atom is held most loosely.", "A separate calculation of its harmonic spectrum, by frozen waves, found no imaginary mode at its own wavevectors."]}, "run_times": {"this_property": ["Drawing of randomly displaced supercells: 2 s on 4 vCPUs (AMD EPYC).", "r²SCAN+U single point, 74 runs (spin-polarised): from 25 s (60 atoms, 12 k-points) to 5.1 min (100 atoms, 18 k-points) on 16 vCPUs, summing to 2.0 h.", "PBEsol+U single point, 4 runs (20 atoms, spin-polarised): from 18 s (24 k-points, light settings) to 31 s (36 k-points) on 4 vCPUs (Intel Xeon), summing to 93 s.", "PBEsol+U single point, 2 runs (20 atoms, spin-polarised): 17 s (168 k-points) and 26 s (192 k-points) on 16 vCPUs (AMD EPYC).", "PBEsol+U search for the lowest filling of the orbitals, 2 runs (20 atoms, 12 k-points, spin-polarised, light settings): 7 to 23 s each on 4 vCPUs.", "PBEsol+U relaxation (20 atoms, 80 k-points, spin-polarised, 6 steps): 25 s on 16 vCPUs (AMD EPYC).", "PBEsol+U single point with band energies, 2 runs (20 atoms, 168 k-points, spin-polarised): 19 s (bands at 7 k-points) and 2.2 min (bands at 274 k-points) on 16 vCPUs.", "PBEsol+U DFPT permittivity and Born charges with their ground state (20 atoms, 90 k-points, 720-point k-mesh for the field's response in a reduced basis, spin-polarised): 11 min on 32 vCPUs (Intel Xeon).", "phono3py and FourPhonon, phonon Boltzmann transport with three-phonon scattering and randomly sampled four-phonon processes, after a fit of force constants to given forces (10 atoms, 1,089 three-phonon q-points): 4.3 min on 16 vCPUs (AMD EPYC).", "Together these used 40 vCPU-hours."]}}